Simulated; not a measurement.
{"formula": "GdYZn2As2O2", "space_group": "P4mm", "property": "electric field gradients and quadrupole couplings", "method": {"name": "r²SCAN", "program": "dft", "known_error": "In our tests on 74 crystals, none a known magnet or with a U, 83 quadrupole couplings lay typically 10% from the measured ones, but small ones can be far off, and in four salts with nearly degenerate d orbitals Fe's Mössbauer splittings were mostly 1.6 to 3 times too large."}, "notes": ["The gradients are for atoms at rest. Vzz is the tensor's principal value of largest size. A coupling is the size of eQVzz/h, for the isotope's tabulated quadrupole moment Q (Stone, IAEA, INDC(NDS)-0833, 2021). A site's number counts its element's sites in the structure's order.", "Spin–orbit coupling is left out, which can move the gradients at and beside Gd. In our tests it moved some heavy elements' by next to nothing, and Bi's in Bi₂Se₃ by over half.", "The gradient at Gd is less sure than the known error says: in our tests on three metals, Gd's was 0.4 to 1.6 times the measured one.", "The gradients are those of the magnetic state, whose order, uneven filling of the orbitals or slight distortion can give a site a gradient or an asymmetry that the structure's symmetry forbids. Where it makes a site's atoms differ, the largest is given. An NQR line leaves out the hyperfine field of that order, which would split it.", "The remaining notes are on the crystal's structure and ground state.", "The gap in r²SCAN is typically 20 to 30% too narrow, by our tests.", "r²SCAN can choose the wrong magnetic order, or give one to a crystal that really has none."], "structure": {"cell": {"a": 3.953, "c": 8.9}, "sites": [["Gd", "1a", 0, 0, 0], ["Y", "1b", 0.5, 0.5, 0.2479], ["Zn", "2c", 0.5, 0, 0.6257], ["As", "1a", 0, 0, 0.4467], ["As", "1b", 0.5, 0.5, 0.8051], ["O", "2c", 0.5, 0, 0.128]], "relaxed_in": "r²SCAN", "starting_structure": "a calculated one from the Open Quantum Materials Database"}, "values": {"sites": {"Gd": {"Vzz_1e21_V_per_m2": 14.9, "asymmetry": 0.0, "isotope": "155Gd", "quadrupole_coupling_size_MHz": 457, "highest_NQR_line_MHz": 228}, "Y": {"Vzz_1e21_V_per_m2": 9.05, "asymmetry": 0.0}, "Zn": {"Vzz_1e21_V_per_m2": -0.84, "asymmetry": 0.31, "isotope": "67Zn", "quadrupole_coupling_size_MHz": 2.49, "highest_NQR_line_MHz": 0.733}, "As1": {"Vzz_1e21_V_per_m2": 1.59, "asymmetry": 0.0, "Vzz_axis": "along c", "isotope": "75As", "quadrupole_coupling_size_MHz": 12.0, "highest_NQR_line_MHz": 5.98}, "As2": {"Vzz_1e21_V_per_m2": 1.8, "asymmetry": 0.0, "Vzz_axis": "along c", "isotope": "75As", "quadrupole_coupling_size_MHz": 13.5, "highest_NQR_line_MHz": 6.76}, "O": {"Vzz_1e21_V_per_m2": 0.5, "asymmetry": 0.46, "isotope": "17O", "quadrupole_coupling_size_MHz": 0.309, "highest_NQR_line_MHz": 0.089}}}, "ground_state": {"method": "r²SCAN", "program": "dft", "energy_above_hull_meV_per_atom": 1, "magnetic_order": "antiferromagnetic"}, "notes_on_the_results": {"notes": ["By Löwdin's projections, As1's p orbital along the axis of Vzz holds 1.49 electrons, and the two across it 1.51 each on average; As2's p orbital along the axis of Vzz holds 1.49 electrons, and the two across it 1.50 each on average. These counts move charge from anions to cations, so they compare only between sites with like neighbours, and to about 0.03 electron. In our tests an imbalance of under 0.2 electron followed the gradient poorly."]}, "run_times": {"this_property": ["r²SCAN single point with electric field gradients (16 atoms, 150 k-points, spin-polarised): 3.4 min on 4 vCPUs (Intel Xeon).", "r²SCAN single point (16 atoms, 150 k-points, spin-polarised): 1.7 min on 4 vCPUs (Intel Xeon).", "Together these used 20 vCPU-minutes."]}}